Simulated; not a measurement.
{"formula": "Tc2O3Cl4", "space_group": "C2/m", "property": "band gap", "method": {"name": "HSE06, without phonons or spin–orbit coupling", "program": "dft", "known_error": "In our tests HSE06 left no gap in two magnets that are measured to have one of about 1 eV or more."}, "notes": ["The calculation keeps the crystal's symmetry, so it could miss a gap that needs orbitals or charges to order, or atoms to pair.", "Spin–orbit coupling, which is left out, can open a gap in a partly filled 4d or 5d shell.", "An atomic sphere holds only a third to three quarters of a 4d or 5d ion's spin.", "The remaining notes are on the crystal's structure and ground state.", "Without a U, r²SCAN+rVV10 can turn an insulating oxide or halide with moments into a metal.", "r²SCAN+rVV10 can give a metal moments that are too large, or that the real one lacks, and can choose the wrong order."], "values": {"band_gap_eV": 0.0, "sizes_of_the_largest_moments_within_atomic_spheres_μB": {"Tc": 0.84, "Cl": 0.12}}, "structure": {"cell": {"a": 15.019, "b": 3.696, "c": 6.659, "beta": 99.85}, "sites": [["Tc", "4i", 0.0519, 0, 0.2683], ["O", "2a", 0, 0, 0], ["O", "4i", 0.4503, 0, 0.7195], ["Cl", "4i", 0.1008, 0, 0.6386], ["Cl", "4i", 0.1979, 0, 0.2213]], "relaxed_in": "r²SCAN+rVV10", "starting_structure": "a guess, made by putting other elements into another crystal's structure, and relaxing or resizing it with learned potentials"}, "ground_state": {"method": "r²SCAN+rVV10", "program": "dft", "energy_above_hull_meV_per_atom": 0, "band_gap_eV": 0.0, "magnetic_order": "antiferromagnetic"}, "run_times": {"this_property": ["HSE06 single point with band energies, 2 runs (9 atoms, 96 k-points, bands at 10 k-points, spin-polarised): 84 to 89 s each on 16 vCPUs (AMD EPYC).", "PBEsol+U single point, 7 runs (9 atoms, 15 k-points, spin-polarised): 6 to 10 s each on 4 vCPUs (AMD EPYC), summing to 51 s.", "PBEsol+U search for the lowest filling of the orbitals (9 atoms, 15 k-points, spin-polarised, light settings): 20 s on 4 vCPUs (AMD EPYC).", "Together these used 51 vCPU-minutes."]}}